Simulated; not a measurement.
{"formula": "Tl2UBr2Cl4", "space_group": "C2/m", "property": "magnetic ground state among collinear orders", "method": {"name": "r²SCAN+U (U = 1 eV on uranium)", "program": "dft", "known_error": "On oxides and halides of Ce and uranium we have tested it on only two measured magnets, which are too few to give its error."}, "notes": ["The moments are spins alone, and a site's is that within a sphere whose radius is about 0.4 of its atom's shortest bond.", "The values with spin–orbit coupling rest on a further run, with no atom moved and the spins started along c. All the others leave it out. A small change in an actinide's spin doesn't show that the coupling matters little.", "The moments on uranium are the spins alone, without the orbital moment, which opposes the spin and is usually as large or larger. The real moments on uranium, and their order, may be quite different, or they may vanish.", "In our tests on UO₂, CeO₂ and CeF₃, the gap in r²SCAN+U was about 1 to 3 eV too narrow (against the measured gaps in Chen and Kaltsoyannis, J. Phys. Chem. C 126, 11426, 2022; Lukens et al., Chemical Science, 2023; and Itoh et al., Journal of Luminescence, 2009).", "With spin–orbit coupling a gap in r²SCAN+U is usually too narrow, so it needn't be nearer the real one than the gap without."], "caution": "Some of these results are doubtful; see the notes after them.", "values": {"magnetic_order": "ferromagnetic", "kind_of_order_is_decided_in_this_method": false, "net_moment_μB_per_formula_unit": 2.0, "magnetisation_T": 0.078, "site_moments_μB": {"U": 1.86}, "with_spin_orbit": {"sizes_of_spin_moments_μB": {"U": 1.76}, "net_spin_moment_μB_per_formula_unit": 1.9}, "without_it_on_the_same_k_points": {"sizes_of_spin_moments_μB": {"U": 1.86}, "net_spin_moment_μB_per_formula_unit": 2.0}, "list_of_orders": [{"order": "parallel spins", "energy_meV_per_magnetic_atom": 0}, {"order": "spins opposed in none of the U–U pairs at 7.24 Å and all at 7.54 Å", "energy_meV_per_magnetic_atom": 0.0}, {"order": "spins opposed in all of the U–U pairs at 7.24 Å and 1/3 at 7.54 Å", "energy_meV_per_magnetic_atom": 0.0}, {"order": "spins opposed in all of the U–U pairs at 7.24 Å and 2/3 at 7.54 Å", "energy_meV_per_magnetic_atom": 0.1}]}, "structure": {"cell": {"a": 13.371, "b": 7.236, "c": 7.534, "beta": 124.89}, "sites": [["Tl", "4i", 0.2413, 0, 0.769], ["U", "2a", 0, 0, 0], ["Br", "4i", 0.2507, 0, 0.3383], ["Cl", "8j", 0.0455, 0.251, 0.8054]], "relaxed_in": "r²SCAN+U (U = 1 eV on uranium)", "starting_structure": "a calculated one from the Alexandria database"}, "ground_state": {"method": "r²SCAN+U", "program": "dft", "energy_above_hull_meV_per_atom": 8}, "notes_on_the_results": {"notes": ["By their coarse meshes of k-points, the list's energies can be several meV off.", "The crystal's relaxation moved far from the starting structure.", "The magnetic order is undecided, since the lowest states are too close to rank with confidence. One of them has opposed spins and no net moment, and the values are for another. The spins lie 7.2 Å or more apart and hardly couple, so they would be paramagnetic at all but the lowest temperatures.", "This is the lowest state found from 11 collinear starts. The list's distances and energies, per U, are from rougher runs with fewer k-points, on the structure relaxed from parallel spins. With the full k-points, and relaxed only where that promised a gain, the best other state lies within 0.1 meV per U of it. The gap depends on the order: in r²SCAN+U and on the same k-points, another state, with opposed spins and no net moment, has a gap that is 0.07 eV wider. The list leaves out further states, from +0.1 up.", "The electrons with a U may settle in several states, and this is the lowest that a search found in this cell."]}}